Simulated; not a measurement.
{"formula": "AgMnSe2", "space_group": "P3m1", "property": "magnetocrystalline anisotropy and orbital moments", "method": {"name": "r²SCAN with spin–orbit coupling, in the projected form, by second variation, summed by tetrahedra", "program": "dft", "known_error": "On 20 ferromagnetic metals in our tests, given their measured structures and orders, it had the measured easy direction for 16 and the anisotropy constant within a factor of two for 10, but another order can reverse its sign. r²SCAN has no unique form for spins that can tilt. On 60 random magnets with small cells, in the DFT code but with smearing, older PAW data and coarser k-meshes, the spin–orbit part in its multicollinear form, which we trust less, differed from the projected form's by a median of 21%, and had the other sign for 6. In the projected form, second variation came within 10% of self-consistent runs for 56 of the 58 of those that had both."}, "notes": ["The anisotropy is for 0 K, and includes the dipolar energy. We haven't tested the orbital moments against measurements.", "An element's sites are numbered as they come in the structure.", "The remaining notes are on the crystal's structure and ground state.", "Without a U, r²SCAN can turn an insulating sulfide or selenide with moments into a metal, as r²SCAN did GaV₄S₈ in our tests, though most such metals had no gap in HSE06 either.", "r²SCAN can give a metal moments that are too large, or that the real one lacks, and can choose the wrong order."], "caution": "Some of these results are doubtful; see the notes after them.", "values": {"anisotropy_constant_MJ_per_m3": -0.15, "anisotropy_energy_meV_per_magnetic_atom": -0.08, "easy_plane_at_right_angles_to": "c", "direction_is_clear_of_the_k_point_error": true, "field_that_turns_it_out_of_the_plane_T": 0.69, "spin_magnetisation_T": 0.54, "orbital_moments_μB": {"spins along c": {"Ag": 0.004, "Mn": 0.024, "Se1": 0.023, "Se2": 0.009}, "spins along a": {"Ag": 0.004, "Mn": 0.016, "Se1": 0.014, "Se2": 0.013}}}, "structure": {"cell": {"a": 3.757, "c": 7.115}, "sites": [["Ag", "1a", 0, 0, 0], ["Mn", "1b", "1/3", "2/3", 0.4542], ["Se", "1a", 0, 0, 0.6444], ["Se", "1c", "2/3", "1/3", 0.2429]], "relaxed_in": "r²SCAN", "starting_structure": "a calculated one from the Alexandria database"}, "ground_state": {"method": "r²SCAN", "program": "dft", "energy_above_hull_meV_per_atom": 36, "magnetic_order": "ferromagnetic"}, "notes_on_the_results": {"notes": ["Spin–orbit coupling is added to the collinear state by second variation. In r²SCAN the spin moments within atomic spheres are Mn 3.98, Se1 −0.10, Se2 −0.10 μB.", "The spins lie in the plane at right angles to c. Along c they cost 0.080 meV per magnetic atom more, so K = −0.147 MJ/m³, to within about 0.043 from the k-points and how they are summed.", "In meV per magnetic atom, the energy along a less that along c is made of +0.023 from spin–orbit coupling in second variation with smearing, −0.027 from removing the smearing and −0.076 from the dipolar fields between the atoms (without a sample's shape). Half the change in each element's spin–orbit energy is Ag +0.138, Mn −0.028, Se −0.079. That splits what two elements cause together equally between them, and would add up to the first part if second order were exact. The shares leave out what removing the smearing adds, so they are at best a rough guide to which element causes the anisotropy.", "Orbital moments are means over a site's atoms, projected on orthogonalised (Löwdin) atomic orbitals, in second variation, and positive where parallel to the atom's spin.", "As a magnet it has no easy axis, and so no magnetic hardness.", "The elements' parts nearly cancel, so second variation may be far off a self-consistent result.", "The dipolar part is summed over the spin density of the run without spin–orbit coupling. It leaves out each atom's field on itself, taking an atom to be all the points that lie nearest to it. With touching spheres as the atoms, it would be −0.074 meV per magnetic atom, in place of −0.076.", "In its projected form, r²SCAN sees the spin density only along the direction that is being tested, so a tilt of the spins away from that direction has no exchange field.", "The finest k-mesh has 4,608 points. The directions' energies are summed on it by tetrahedra, which have no smearing but converge more slowly with the k-mesh. The density, the spin and orbital moments and the elements' shares have a Gaussian smearing of 0.1 eV. The PAW data and the cutoff, of 528 eV, are the defaults of the DFT code.", "The remaining notes are on the crystal's structure and ground state.", "Another structure of this formula, one built by analogy with a form of AgCrSe₂, in space group R3m, lies 5 meV per atom below the crystal.", "The Mn ions lie on a symmetry axis and, by a rough count from the net moment, may have their d level partly filled, and no run started from a Jahn–Teller distortion that alternates from ion to ion. So r²SCAN could have missed a gap that needs such a distortion, or an order of the orbitals or charges."]}, "run_times": {"this_property": ["r²SCAN single point (4 atoms, 576 k-points, spin-polarised): 18 s on 4 vCPUs (Intel Xeon).", "NumPy and SciPy, dipolar sum over the spin density: 2 s on 4 vCPUs (Intel Xeon).", "r²SCAN single point with force-theorem magnetic anisotropy, continued from the converged state (4 atoms, 576 k-points, 4,608-point k-mesh for the non-self-consistent bands, spin-polarised): 3.8 min on 4 vCPUs (Intel Xeon).", "Together these used 16 vCPU-minutes."]}}